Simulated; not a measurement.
{"material": "amorphous Cu₃₁Zr₂₇Zn₂₆Si₁₆", "family": "amorphous metals", "design": {"base": "Cu", "second": "Zr", "second_percent": 27, "third": "Zn", "third_percent": 26, "fourth": "Si", "fourth_percent": 16}, "nominal_atomic_percent": {"Cu": 31.0, "Si": 16.0, "Zn": 26.0, "Zr": 27.0}, "method": "One cell of this glass, which learned potentials quenched from the melt and DFT then relaxed. One cell's values scatter about the glass's. So fast a quench leaves more disorder than a real glass has, and the composition may really crystallise or unmix. VASP then calculated the cells in r²SCAN at one k-point, without spin. A cell counts as relaxed if no force is over 0.15 eV/Å. For the moduli, our DFT code relaxed the atoms of this cell further, to a tolerance of 0.01 eV/Å, in r²SCAN at one k-point, at VASP's volume and with spin treated as in VASP. No atom moved by more than 0.05 Å. Our DFT code then relaxed the atoms again under each of six strains, at ±1%. A cell gives no moduli if an atom then moves by over 0.15 Å. One k-point is coarse for a metal, so a finer mesh could move the moduli either way. The moduli are Voigt's averages, an upper bound. Neighbours are counted within the mean of their solid-angle shells, and their means are over the atoms. The mean bond length averages each kind of bond's median. The formation energy is from the elements' crystals and molecules, whose runs had their own cutoff and k-meshes, with no correction.", "check_against_measurements": {"summary": "Against measurements on amorphous metals, this method's mean error, and its root-mean-square error in a change, were: density 3% high and 9% (31 cases); Young's modulus 9% low and 17% (58 cases, and 2 with no value). Over amorphous materials of all sorts, they were 1% high and 2% for 50 bond lengths, and 1% high and 13% for 53 coordination numbers. No formation energy or thermal conductivity was compared. Magnetisations were compared almost only for alloys rich in Fe, Co and Ni. The spins start parallel, so a dilute alloy can keep a moment here and really be no ferromagnet, as Co₄₅Y₅₅ did, with 0.12 T. Moduli for which DFT relaxed the atoms under strain, as here, weren't compared with measurements. In those that were, a learned potential proposed how the atoms shift, which relaxes them less fully, and so gives stiffer values. So this record's method is probably further below measured moduli, on average, than that comparison shows.", "properties": {"density": {"bar": "missed, with an error in a change of 9%, against a bar of 5.5% and 80% for predicting no change", "least_change_taken_as_resolved": "10%"}, "Young's modulus": {"bar": "unchecked", "least_change_taken_as_resolved": "22%"}}}, "atoms_in_the_cell": {"Cu": 30, "Si": 16, "Zn": 25, "Zr": 26}, "density_g_per_cm3": 6.946, "youngs_modulus_gpa": 87.066, "mean_coordination": 11.67, "mean_bond_length_angstrom": 2.785, "formation_energy_ev_per_atom": -0.266, "bulk_modulus_gpa": 120.821, "shear_modulus_gpa": 31.548, "failures": [], "structure_from_the_learned_potential": {"cubic_cell_side_angstrom": 11.52, "positions_angstrom": {"Cu": [[10.571, 4.694, 11.433], [1.824, 10.15, 10.299], [9.294, 7.15, 9.788], [3.466, 9.701, 8.492], [11.075, 8.16, 6.015], [1.745, 7.969, 9.069], [4.22, 10.529, 3.242], [1.705, 11.07, 3.42], [6.472, 0.288, 1.241], [3.484, 3.402, 1.024], [4.182, 1.017, 1.572], [9.809, 9.325, 1.418], [5.841, 9.836, 5.053], [1.369, 8.79, 4.599], [3.558, 2.263, 6.134], [9.637, 6.889, 0.613], [9.602, 9.667, 7.213], [4.587, 4.815, 10.726], [2.206, 5.55, 0.657], [6.986, 1.307, 10.569], [6.548, 6.202, 0.656], [10.228, 1.34, 5.803], [6.444, 5.257, 2.853], [11.105, 3.59, 6.363], [1.577, 3.895, 2.685], [6.073, 5.072, 5.223], [1.814, 1.78, 1.701], [11.506, 1.821, 8.097], [7.762, 11.146, 9.025], [8.784, 4.794, 9.161]], "Si": [[11.035, 2.855, 1.481], [10.813, 3.956, 8.622], [8.198, 4.843, 11.324], [8.022, 7.39, 2.159], [5.194, 9.799, 1.29], [8.601, 8.723, 5.363], [4.454, 5.5, 1.498], [0.376, 0.455, 9.885], [0.52, 9.345, 2.394], [5.505, 8.685, 9.158], [3.743, 8.585, 4.604], [9.787, 0.271, 7.981], [11.002, 7.952, 8.366], [7.05, 4.901, 7.279], [6.948, 3.171, 3.663], [2.557, 0.768, 11.25]], "Zn": [[0.042, 5.962, 9.673], [8.611, 11.345, 0.379], [3.748, 6.113, 5.611], [7.864, 8.655, 8.487], [6.603, 3.498, 9.689], [7.886, 6.526, 4.44], [1.694, 6.133, 4.085], [2.607, 8.373, 6.676], [0.129, 5.664, 1.89], [0.122, 1.634, 3.669], [1.81, 3.802, 5.21], [2.51, 5.594, 9.694], [2.538, 7.655, 2.238], [5.682, 10.485, 7.557], [10.947, 5.049, 4.519], [4.374, 2.382, 10.354], [3.023, 1.452, 3.838], [8.972, 3.428, 5.084], [5.714, 1.378, 8.131], [3.936, 6.944, 8.285], [1.225, 1.084, 5.958], [1.82, 3.464, 7.766], [5.9, 0.887, 3.673], [6.04, 2.538, 5.913], [2.669, 10.064, 1.08]], "Zr": [[9.351, 6.164, 6.88], [9.62, 2.185, 10.659], [7.261, 8.851, 11.406], [1.052, 6.05, 6.953], [9.025, 4.597, 2.335], [1.232, 3.118, 10.619], [10.116, 9.881, 10.068], [11.407, 0.092, 1.053], [4.915, 11.028, 10.451], [7.755, 11.471, 5.935], [3.552, 11.027, 5.837], [6.055, 7.59, 6.461], [10.43, 7.524, 3.497], [4.233, 3.869, 3.71], [2.787, 0.957, 8.521], [6.568, 6.312, 9.486], [8.46, 2.556, 7.722], [0.766, 10.309, 7.617], [8.878, 1.39, 2.841], [5.412, 7.655, 2.878], [6.301, 3.092, 1.031], [0.656, 7.923, 0.073], [4.485, 4.207, 7.791], [10.561, 10.547, 4.422], [4.048, 7.744, 11.282], [7.615, 9.984, 3.024]]}}, "structure_relaxed_by_dft": {"cubic_cell_side_angstrom": 11.5, "positions_angstrom": {"Cu": [[10.607, 4.771, 11.388], [1.801, 10.146, 10.264], [9.355, 6.995, 9.908], [3.433, 9.646, 8.457], [10.995, 8.255, 6.024], [1.634, 7.998, 8.985], [4.199, 10.473, 3.209], [1.672, 11.077, 3.419], [6.425, 0.301, 1.128], [3.478, 3.401, 1.098], [4.132, 1.0, 1.59], [9.782, 9.344, 1.445], [5.818, 9.877, 5.031], [1.31, 8.788, 4.555], [3.655, 2.207, 6.164], [9.758, 6.918, 0.769], [9.527, 9.905, 7.178], [4.554, 4.771, 10.764], [2.243, 5.532, 0.545], [6.961, 1.259, 10.37], [6.427, 6.189, 0.635], [10.268, 1.066, 6.072], [6.484, 5.255, 2.854], [11.177, 3.429, 6.299], [1.578, 3.858, 2.83], [6.097, 5.116, 5.229], [1.766, 1.808, 1.706], [11.486, 1.855, 8.164], [7.628, 10.785, 9.084], [8.724, 4.74, 9.136]], "Si": [[11.018, 2.873, 1.46], [10.799, 4.004, 8.54], [8.252, 5.062, 11.333], [7.987, 7.342, 2.13], [5.21, 9.756, 1.259], [8.578, 8.735, 5.405], [4.413, 5.506, 1.56], [0.338, 0.474, 9.921], [0.512, 9.335, 2.351], [5.636, 8.751, 9.088], [3.675, 8.526, 4.593], [9.642, 0.35, 8.374], [10.838, 7.891, 8.271], [7.042, 4.941, 7.284], [7.001, 3.152, 3.684], [2.51, 0.789, 11.229]], "Zn": [[0.159, 5.963, 9.611], [8.566, 11.287, 0.237], [3.752, 6.12, 5.64], [8.083, 8.36, 8.377], [6.556, 3.498, 9.67], [7.854, 6.612, 4.411], [1.724, 6.151, 4.091], [2.466, 8.401, 6.636], [0.228, 5.604, 1.894], [0.026, 1.715, 3.742], [1.982, 3.808, 5.321], [2.567, 5.577, 9.58], [2.552, 7.615, 2.207], [5.597, 10.547, 7.53], [11.049, 4.89, 4.442], [4.397, 2.314, 10.409], [2.965, 1.496, 3.86], [9.1, 3.082, 5.006], [5.575, 1.445, 8.07], [3.908, 7.056, 8.212], [1.261, 1.173, 5.959], [1.837, 3.534, 7.879], [5.862, 0.923, 3.577], [6.108, 2.613, 5.905], [2.683, 10.056, 1.057]], "Zr": [[9.372, 5.96, 6.709], [9.561, 2.285, 10.673], [7.284, 8.777, 11.364], [1.006, 6.042, 6.881], [9.049, 4.57, 2.382], [1.204, 3.102, 10.626], [10.185, 9.775, 10.089], [11.35, 0.138, 1.073], [4.818, 10.965, 10.415], [7.72, 0.055, 5.902], [3.479, 10.993, 5.811], [6.045, 7.612, 6.417], [10.441, 7.452, 3.513], [4.301, 3.857, 3.742], [2.731, 0.939, 8.507], [6.509, 6.304, 9.472], [8.397, 2.559, 7.72], [0.67, 10.399, 7.59], [8.807, 1.363, 2.627], [5.408, 7.655, 2.911], [6.343, 3.111, 1.024], [0.678, 7.901, 0.082], [4.518, 4.284, 7.747], [10.531, 10.515, 4.343], [4.062, 7.742, 11.196], [7.563, 9.968, 2.998]]}}, "run_times": ["tight r²SCAN relaxation in our DFT code, 6 runs (97 to 103 atoms): 35 to 119 s each on 16 vCPUs (AMD EPYC, Intel Xeon).", "r²SCAN relaxations in our DFT code at a strain of each sign, 27 runs (97 to 103 atoms): 57 to 158 s each on 16 vCPUs (AMD EPYC, Intel Xeon)."]}